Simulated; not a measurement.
{"formula": "Rb3Bi2As", "space_group": "C2/c", "property": "plasma frequency and Fermi velocity", "method": {"name": "r²SCAN+rVV10", "program": "The DFT code and BoltzTraP2 26.3.1", "known_error": "In our tests on 28 metals, its plasma frequencies missed the measured ones by 13% in the median and were mostly too high, most of all in the magnets Fe and FeSn, at 1.7 and 2.6 times the measured."}, "notes": ["BoltzTraP2 interpolated the bands from 944 irreducible k-points. The sums over the Fermi surface are at 300 K, without spin–orbit coupling. The plasma frequency is Drude's, unscreened. All electrons are taken to have one mean free path λ, which isn't calculated. Correlations that make electrons heavier are left out."], "structure": {"cell": {"a": 10.77, "b": 12.632, "c": 7.34, "beta": 96.5}, "sites": [["Rb", "4e", 0, 0.1084, 0.25], ["Rb", "8f", 0.1743, 0.3828, 0.0893], ["Bi", "8f", 0.1542, 0.3178, 0.5896], ["As", "4e", 0, 0.8216, 0.25]], "relaxed_in": "r²SCAN+rVV10", "starting_structure": "a calculated one from the Alexandria database"}, "values": {"plasma_frequency_eV": 2.4, "rms_fermi_velocity_1e5_m_per_s": 5.05, "resistivity_times_mean_free_path_1e-16_ohm_m2": 46.8, "lowest_plasma_frequency_eV": 0.83, "highest_plasma_frequency_eV": 3.76, "resistivity_times_mean_free_path_along_best_axis_1e-16_ohm_m2": 20.7, "resistivity_times_mean_free_path_along_worst_axis_1e-16_ohm_m2": 381}, "ground_state": {"method": "r²SCAN+rVV10", "program": "dft", "energy_above_hull_meV_per_atom": 50, "magnetic_order": "none"}, "notes_on_the_results": {"notes": ["The plasma frequency is 3.76 eV along [10−1], 1.58 at 22° from [101] and 0.83 along b, with a root mean square of 2.40. On their own k-mesh, these sums have 0.36 states per eV and atom at the Fermi level.", "The resistivity times λ is 20.7 × 10⁻¹⁶ Ω m² along [10−1], 75.2 at 21° from [101] and 381 along b, with a harmonic mean of 46.8."]}, "run_times": {"this_property": ["r²SCAN+rVV10 single point with band energies, 7 runs (12 atoms, 96 k-points): from 8 s (bands at 55 k-points) to 41 s (bands at 320 k-points) on 16 vCPUs, summing to 2.4 min.", "BoltzTraP2, band interpolation and Boltzmann transport, 4 runs (12 atoms, 4 bands): from 2 s (55 irreducible k-points) to 5 s (944 irreducible k-points) on 4 vCPUs (Intel Xeon), summing to 14 s.", "Together these used 40 vCPU-minutes."]}}